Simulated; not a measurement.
{"formula": "TaNi2Pt6", "space_group": "C2/m", "property": "magnetic ground state among collinear orders", "method": {"name": "r²SCAN", "program": "dft", "known_error": "On metals of V to Ni other than oxides and halides in our tests, it told rightly whether a magnet has a net moment or is an antiferromagnet in 82 of 96, made strong magnets' net moments 14% too large on average, and gave moments to 13 of 22 that have no magnetic order. Its competing phases and elements may have used any of our builds. Put on one zero, their energies agreed within 0.13 meV per atom in nine of ten, but about one magnetic run in fifty ended in another state."}, "notes": ["The moments are spins alone, and a site's is that within a sphere whose radius is about 0.4 of its atom's shortest bond.", "A label such as Pt1 counts that element's sites, in the structure's order.", "The values with spin–orbit coupling rest on a further run, with no atom moved and the spins started along c. All the others leave it out.", "Plain r²SCAN's moments in the antiferromagnetic metals that we tested were about right where the measured ones are large, but 1 to 2 μB too high where those are about 2 μB or less. Plain r²SCAN also gives moments, small or large, to many metals that have no magnetic order."], "caution": "Some of these results are doubtful; see the notes after them.", "structure": {"cell": {"a": 8.641, "b": 3.865, "c": 8.202, "beta": 108.26}, "sites": [["Ta", "2a", 0, 0, 0], ["Ni", "4i", 0.3365, 0, 0.7792], ["Pt", "4i", 0.0002, 0, 0.3229], ["Pt", "4i", 0.3332, 0, 0.4462], ["Pt", "4i", 0.335, 0, 0.1081]], "relaxed_in": "r²SCAN", "starting_structure": "a calculated one from the Alexandria database"}, "values": {"magnetic_order": "antiferromagnetic", "kind_of_order_is_decided_in_this_method": false, "net_moment_μB_per_formula_unit": 0.0, "site_moments_μB": {"Ni": [0.24, -0.24], "Pt1": [0.04, -0.04]}, "with_spin_orbit": {"sizes_of_spin_moments_μB": {"Ni": 0.0}}, "without_it_on_the_same_k_points": {"sizes_of_spin_moments_μB": {"Ni": 0.21}}, "list_of_orders": [{"order": "the ground state's order (spins opposed in all of the Ni–Ni pairs at 3.83 Å, none at 3.87 Å, half at 4.74 Å, all at 7.19 Å and half at 7.24 Å)", "energy_meV_per_magnetic_atom": -0.4}, {"order": "parallel spins", "energy_meV_per_magnetic_atom": 0}, {"order": "spins opposed in all of the Ni–Ni pairs at 3.83 Å, none at 3.87 Å, half at 4.74 Å, none at 7.19 Å and half at 7.24 Å", "energy_meV_per_magnetic_atom": 0.7}, {"order": "no moments", "energy_meV_per_magnetic_atom": 1.0}]}, "ground_state": {"method": "r²SCAN", "program": "dft", "energy_above_hull_meV_per_atom": 50}, "notes_on_the_results": {"notes": ["By their coarse meshes of k-points, the list's energies can be several meV off.", "The magnetic order is undecided, since the lowest states are too close to rank with confidence. One of them has a net moment of 0.8 μB per formula unit, and the values are for another. Spins are opposed in all of the Ni–Ni pairs at 3.83 Å and in none at 3.86 Å. The spins form alternating (001) layers, 3.4 to 4.3 Å apart. DFT often gives a metal weak moments that the real one lacks, so this one's may not be real.", "This is the lowest state found from 13 collinear starts. The list's distances and energies, per Ni, are from rougher runs with fewer k-points, on the structure relaxed from parallel spins. With the two compared states relaxed and with the full k-points, this state lies 0.8 meV per Ni below parallel spins. The list leaves out further states, from +1.4 up.", "The moments vanish in a run with spin–orbit coupling, so the magnetic order that is given may exist only without it."]}}